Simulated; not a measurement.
{"formula": "RbBeScO3", "space_group": "P2_1/m", "property": "spin–orbit splittings at the band edges", "method": {"name": "r²SCAN with spin–orbit coupling", "program": "dft", "known_error": "In our tests on 11 semiconductors with no atom heavier than tellurium, r²SCAN's split-off energies were typically 5% under the measured ones (in Carrier and Wei, arXiv:cond-mat/0403409), while its gaps are usually too narrow, and its spin splittings have had only one test against measurement (Sakano et al., arXiv:1205.3005)."}, "notes": ["The bands, and so the gap, were made self-consistent with spin–orbit coupling, with no atom moved.", "The crystal has an inversion, which with time reversal keeps every level twofold, so no band's spins are split.", "Coordinates of k are in the reciprocal axes of the conventional cell.", "The remaining notes are on the crystal's structure and ground state.", "The gap in r²SCAN is typically 20 to 30% too narrow, by our tests."], "structure": {"cell": {"a": 7.567, "b": 3.162, "c": 7.595, "beta": 112}, "sites": [["Rb", "2e", 0.2385, 0.25, 0.2121], ["Be", "2e", 0.6063, 0.25, 0.0734], ["Sc", "2e", 0.1477, 0.25, 0.6636], ["O", "2e", 0.4543, 0.25, 0.8576], ["O", "2e", 0.8292, 0.25, 0.1425], ["O", "2e", 0.8557, 0.25, 0.5207]], "relaxed_in": "r²SCAN", "starting_structure": "a calculated one from the Alexandria database"}, "values": {"r²SCAN_gap_without_the_coupling_eV": 4.82, "r²SCAN_gap_with_the_coupling_eV": 4.82, "valence_top_at": "near k = (0, 0.24, 0.5)", "conduction_bottom_at": "Γ", "valence_spin_splitting_meV": 0, "valence_spin_splitting_coefficient_α_eV_Å": 0, "conduction_spin_splitting_meV": 0, "conduction_spin_splitting_coefficient_α_eV_Å": 0}, "ground_state": {"method": "r²SCAN", "program": "dft", "energy_above_hull_meV_per_atom": 31, "magnetic_order": "none"}, "notes_on_the_results": {"notes": ["Without the coupling, neither edge is a threefold level that lies clear of the other bands, so no split-off energy is given."]}, "run_times": {"this_property": ["r²SCAN+SOC single point with band energies (12 atoms, 63 k-points, with a search for the band edges over many further k-points): 10 s on 16 vCPUs (Intel Xeon)."]}}